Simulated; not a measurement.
{"formula": "Sc2Zn3", "space_group": "Cmcm", "property": "electric field gradients and quadrupole couplings", "method": {"name": "r²SCAN", "program": "dft", "known_error": "In our tests on 74 crystals, none a known magnet or with a U, 83 quadrupole couplings lay typically 10% from the measured ones, but small ones can be far off, and in four salts with nearly degenerate d orbitals Fe's Mössbauer splittings were mostly 1.6 to 3 times too large."}, "notes": ["The gradients are for atoms at rest. Vzz is the tensor's principal value of largest size. A coupling is the size of eQVzz/h, for the isotope's tabulated quadrupole moment Q (Stone, IAEA, INDC(NDS)-0833, 2021). A site's number counts its element's sites in the structure's order.", "The gradients are those of the magnetic state, whose order, uneven filling of the orbitals or slight distortion can give a site a gradient or an asymmetry that the structure's symmetry forbids. Where it makes a site's atoms differ, the largest is given. An NQR line leaves out the hyperfine field of that order, which would split it."], "caution": "Some of these results are doubtful; see the notes after them.", "structure": {"cell": {"a": 3.254, "b": 25.725, "c": 4.284}, "sites": [["Sc", "4c", 0, 0.0739, 0.25], ["Sc", "4c", 0, 0.7879, 0.25], ["Zn", "4c", 0, 0.3802, 0.25], ["Zn", "4c", 0, 0.4764, 0.25], ["Zn", "4c", 0, 0.6729, 0.25]], "relaxed_in": "r²SCAN", "starting_structure": "a calculated one from the Alexandria database"}, "values": {"sites": {"Sc1": {"Vzz_1e21_V_per_m2": -1.88, "asymmetry": 0.15, "Vzz_axis": "along a (towards a neighbouring Sc)", "isotope": "45Sc", "quadrupole_coupling_size_MHz": 10.0, "highest_NQR_line_MHz": 2.14}, "Sc2": {"Vzz_1e21_V_per_m2": -1.48, "asymmetry": 0.76, "Vzz_axis": "along a", "isotope": "45Sc", "quadrupole_coupling_size_MHz": 7.89, "highest_NQR_line_MHz": 1.59}, "Zn1": {"Vzz_1e21_V_per_m2": 6.71, "asymmetry": 0.07, "isotope": "67Zn", "quadrupole_coupling_size_MHz": 19.8, "highest_NQR_line_MHz": 5.93}, "Zn2": {"Vzz_1e21_V_per_m2": 7.69, "asymmetry": 0.03, "isotope": "67Zn", "quadrupole_coupling_size_MHz": 22.7, "highest_NQR_line_MHz": 6.8}, "Zn3": {"Vzz_1e21_V_per_m2": 7.39, "asymmetry": 0.13, "isotope": "67Zn", "quadrupole_coupling_size_MHz": 21.8, "highest_NQR_line_MHz": 6.51}}}, "ground_state": {"method": "r²SCAN", "program": "dft", "energy_above_hull_meV_per_atom": 34, "magnetic_order": "antiferromagnetic", "kind_of_order_is_decided_in_this_method": false}, "notes_on_the_results": {"notes": ["At Zn1, Zn2 and Zn3, a coarser mesh of k-points may change the gradient by up to a quarter, or by 0.04 × 10²¹ V/m² where it is small.", "The remaining notes are on the crystal's structure and ground state.", "The magnetic order is undecided, since the lowest states are too close to rank with confidence. DFT often gives a metal weak moments that the real one lacks, so this one's may not be real."]}, "run_times": {"this_property": ["r²SCAN single point with electric field gradients, 2 runs (20 atoms, spin-polarised): 51 s (324 k-points) and 1.7 min (528 k-points) on 16 vCPUs (AMD EPYC)."]}}